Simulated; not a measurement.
{"formula": "SrMgF4", "space_group": "Cmcm", "property": "large polarons", "method": {"name": "r²SCAN, by Fröhlich's model and Feynman's solution of it, from the band masses, the Born charges and the vibrations at Γ", "program": "dft", "known_error": "In our tests on six simple semiconductors and halides, the electrons' coupling lay within 20% of the value that follows from measurements in five (listed by Devreese, arXiv:cond-mat/0004497) and was half of it in CuCl (whose measured phonon we took from memory), and holes, edges of d or f bands and compounds of Pb, Bi or Po weren't tested."}, "notes": ["Masses are in electron masses, at the polar phonons' energy from each band edge, and α is the Fröhlich coupling. The model leaves out short-range forces, which can trap a carrier whatever its α.", "Here k is in the reciprocal vectors of the cell that is given.", "The remaining notes are on the crystal's structure and ground state.", "A real form can lie above another if it is made at high pressure or temperature. DFT can also misrank two forms, as r²SCAN puts rutile above anatase, and hcp Co above bcc.", "The gap of a halide in r²SCAN is typically 25 to 35% too narrow, by our tests."], "caution": "Some of these results are doubtful; see the notes after them.", "values": {"electron_frohlich_coupling": null, "electron_polaron_binding_meV": null, "electron_polaron_mass_m_e": null, "hole_frohlich_coupling": null, "hole_polaron_binding_meV": null, "hole_polaron_mass_m_e": null, "mean_longitudinal_polar_phonon_meV": null}, "structure": {"cell": {"a": 4.031, "b": 14.581, "c": 5.511}, "sites": [["Sr", "4c", 0, 0.3358, 0.25], ["Mg", "4c", 0, 0.0904, 0.25], ["F", "4a", 0, 0, 0], ["F", "4c", 0, 0.6, 0.25], ["F", "8f", 0, 0.1873, 0.0014]], "relaxed_in": "r²SCAN", "starting_structure": "a calculated one from the Materials Project"}, "ground_state": {"method": "r²SCAN", "program": "dft", "energy_above_hull_meV_per_atom": 54, "magnetic_order": "none"}, "notes_on_the_results": {"notes": ["A vibration at Γ is imaginary, at 111i cm⁻¹, so the crystal would distort. That vibration's kinetic energy is 91% F.", "ε∞ is 2.09. What follows is for the undistorted crystal, and leaves out any vibration that stays imaginary with the long wave's own field. By the others, 1/ε∞ − 1/ε₀, as a mean over directions, is 0.385. The longitudinal polar modes that screen most lie between 16 and 79 meV. One mean stands for them only roughly. Of all this, only ε∞ counts as a value.", "Electrons, at Γ: the conductivity mass is 0.58, and α uses ⟨√m⟩² = 0.58. Summed over the polar modes, α is 5.57, and with a mean phonon of 41 meV the length √(ħ/2mω) is 12.7 Å. The polaron is bound by 251 meV, and its mass is 3.1. The polaron's binding and mass are unsure, since so strongly coupled a carrier may well trap itself and hop, which a large polaron's model doesn't describe. None of these numbers for the electrons counts as a value, since the crystal would distort.", "Holes, at a point near k = (0.5, 0.08, 0.25): the conductivity mass is 7.7, and α uses ⟨√m⟩² = 14. Summed over the polar modes, α is 28.57, and with a mean phonon of 40 meV the length √(ħ/2mω) is 2.6 Å. The polaron is bound by 3560 meV, and its mass is 650000. With the band's anisotropy, the coupling is taken to add to the polaron's mass as α = 45.58 would in a round band. By direction and band, the masses run from about 3.0 to 240 or more, so one mass stands for them only roughly. The polaron's binding and mass are unsure, since so strongly coupled a carrier may well trap itself and hop, which a large polaron's model doesn't describe. Another valley at Γ, 0.10 eV further from the gap, is left out. None of these numbers for the holes counts as a value, since the crystal would distort.", "The remaining notes are on the crystal's structure and ground state.", "Another structure of this formula, a measured one (COD 2012071) in space group P2_1, lies 38 meV per atom below the crystal."]}, "run_times": {"this_property": ["r²SCAN DFPT Γ-point phonons, permittivity and Born charges with their ground state (12 atoms, 60 k-points, further k-points of its own for the field's response): 18 s on 16 vCPUs (AMD EPYC).", "r²SCAN single point with band energies, 4 runs (12 atoms, 60 k-points): from 5 s (bands at 1 k-point) to 13 s (bands at 56 k-points) on 4 vCPUs (AMD EPYC), summing to 32 s.", "r²SCAN single point with band energies (12 atoms, 60 k-points, bands at 393 k-points): 13 s on 16 vCPUs (AMD EPYC).", "Together these used 10 vCPU-minutes."]}}